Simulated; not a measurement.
{"formula": "Ba4ZrTi3O12", "space_group": "I4mm", "property": "effective masses", "method": {"name": "r²SCAN without spin–orbit coupling or phonons, as the bare bands' conductivity masses, averaged over each edge's carriers at 300 K", "program": "The DFT code and BoltzTraP2 26.3.1", "known_error": "In our tests against HSE06 with spin–orbit coupling, r²SCAN's mean masses were 8% off for the electrons of 12 semiconductors and 13% off for the holes of nine, which were mostly too light."}, "notes": ["A carrier's mass is the harmonic mean over directions.", "The distance to the next band is the least at one k-point, among the states within 0.1 eV of the edge.", "Values are capped at 50 mₑ. A heavier mass is only rough, and the interpolation's noise can make it far too light.", "The calculated cell is nearly 4 copies of a smaller one. That folds the bands, so the next band can be the same one, brought from another wavevector.", "The remaining notes are on the crystal's structure and ground state.", "The gap in r²SCAN is typically 20 to 30% too narrow, by our tests."], "structure": {"cell": {"a": 8.073, "c": 8.209}, "sites": [["Ba", "8c", 0.2493, 0.2493, 0], ["Zr", "2a", 0, 0, 0.2525], ["Ti", "2a", 0, 0, 0.7505], ["Ti", "4b", 0, 0.5, 0.2376], ["O", "2a", 0, 0, -0.0004], ["O", "2a", 0, 0, 0.5147], ["O", "4b", 0, 0.5, 0.0163], ["O", "8d", 0.2496, 0, 0.7561], ["O", "8d", 0.2585, 0, 0.2594]], "relaxed_in": "r²SCAN", "starting_structure": "an ordered model of a disordered alloy, made by putting other elements into a structure from the Materials Project or the Crystallography Open Database and relaxing it with the learned potential PET-OMat"}, "values": {"electron_mass_mₑ": 0.73, "electron_masses_by_direction_mₑ": {"in the ab plane": 0.5, "along c": 8.3}, "electron_density_of_states_mass_mₑ": 1.2, "effective_density_of_conduction_states_at_300_K_per_cm3": 3.3e+19, "distance_to_the_next_conduction_band_eV": 0.16, "hole_mass_mₑ": 1.7, "hole_masses_by_direction_mₑ": {"in the ab plane": 1.2, "along c": "over 50"}, "hole_density_of_states_mass_mₑ": 3.1, "effective_density_of_valence_states_at_300_K_per_cm3": 1.4e+20, "distance_to_the_next_valence_band_eV": 0.1}, "ground_state": {"method": "r²SCAN", "program": "dft", "energy_above_hull_meV_per_atom": 7, "magnetic_order": "none"}, "notes_on_the_results": {"notes": ["Holes: 1.16 mₑ in the ab plane and 56 along c, with a harmonic mean of 1.72. Their density-of-states mass, with all bands and valleys, is 3.08 mₑ. At the edge's own wavevector, the next band lies 0.19 eV lower. Among the states within 0.1 eV of the edge, that vertical distance falls to about 0.10 eV."]}, "run_times": {"this_property": ["r²SCAN single point with band energies, 2 runs (20 atoms, 32 k-points): 16 s (bands at 27 k-points) and 16 s (bands at 26 k-points) on 4 vCPUs (AMD EPYC).", "r²SCAN single point with band energies, 4 runs (20 atoms, 32 k-points): from 20 s (bands at 220 k-points) to 50 s (bands at 320 k-points) on 16 vCPUs (AMD EPYC), summing to 2.1 min.", "BoltzTraP2, band interpolation and Boltzmann transport (20 atoms, 9 bands, 383 irreducible k-points): 17 s on 4 vCPUs (AMD EPYC).", "Together these used 37 vCPU-minutes."]}}